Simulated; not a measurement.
{"formula": "SrLaGa3O7", "space_group": "Cmm2", "property": "point defect", "of": {"defect": "La on Sr's site"}, "method": {"name": "r²SCAN supercell at one k-point, searched from several starting structures in PBEsol, corrected for its size, and set against HSE06's band edges", "program": "VASP 6.6.1, with our DFT code for the band edges and the permittivity, and pydefect 0.10.1 for the correction"}, "notes": ["Charges from +1 to −1 were calculated, in a supercell of 48 atoms whose images lie 9.7 Å apart. There, at one mean-value k-point, away from Γ, VASP relaxed eleven defect structures with PBEsol, and then, with r²SCAN, the best at each charge that the defect held. A relaxation stops, often at its first step in the second functional, once it is predicted to gain under 4 meV more in the first or 8 meV in the second, and that gain is counted. One that runs out of steps may have up to 50 meV left. The size correction (after Kumagai and Oba) uses a static permittivity of 9.1 to 14.4 by axis.", "Where La has a partly filled d or f shell, its levels are less sure, since r²SCAN misplaces such a shell.", "The remaining notes are on the crystal's structure and ground state.", "The gap in r²SCAN is typically 20 to 30% too narrow, by our tests."], "caution": "Some of these results are doubtful; see the notes after them.", "structure": {"cell": {"a": 11.395, "b": 11.372, "c": 5.336}, "sites": [["Sr", "4e", 0, 0.1616, 0], ["La", "4d", 0.3364, 0, 0.0173], ["Ga", "4c", 0.25, 0.25, 0.51], ["Ga", "4d", 0.144, 0, 0.4751], ["Ga", "4e", 0, 0.3565, 0.5426], ["O", "2a", 0, 0, 0.3273], ["O", "2b", 0, 0.5, 0.7067], ["O", "4d", 0.1485, 0, 0.8119], ["O", "4e", 0, 0.3683, 0.205], ["O", "8f", 0.1264, 0.2918, 0.7114], ["O", "8f", 0.2158, 0.1241, 0.305]], "relaxed_in": "r²SCAN", "starting_structure": "a calculated one from the Alexandria database"}, "values": {"host_band_gap_eV": 5.04, "stable_charges": null, "transition_levels": [{"charges": "+1/0", "above_valence_band_eV": null, "below_conduction_band_eV": null}, {"charges": "0/-1", "above_valence_band_eV": null, "below_conduction_band_eV": null}], "formation_energy_with_fermi_level_at_valence_band_top_eV": {"+1": -3.74, "0": null, "-1": 5.69}, "formation_energy_with_fermi_level_in_mid_gap_eV": -1.22, "growth_for_these_energies": {"favours_the_defect": "most", "chemical_potentials_from_elements_at_0_K_eV": {"La": -4.21, "Sr": -3.23}, "in_equilibrium_with": ["solid LaGaO₃ from the Materials Project", "solid GaO from our own calculations"]}, "opposite_growth": {"chemical_potentials_from_elements_at_0_K_eV": {"La": -7.89, "Sr": -5.22}, "in_equilibrium_with": ["O₂ gas at 1000 K and 1 bar", "solid SrGa₂O₄ from the Materials Project", "solid Sr₃Ga₄O₉ from the Materials Project"], "adds_to_formation_energy_eV": 1.69}, "unpaired_electrons": {"+1": 0, "0": 1, "-1": 0}}, "ground_state": {"method": "r²SCAN", "program": "our DFT code", "energy_above_hull_meV_per_atom": 0, "magnetic_order": "none"}, "notes_on_the_results": {"notes": ["Aligned by the mean electrostatic potential, HSE06's valence-band top lies 0.75 eV below r²SCAN's, and its conduction-band bottom 0.33 eV above r²SCAN's, whose gap is 3.97 eV with the supercell's settings. Unless it is said below, a deep level stays put while those edges move, so its depth changes by that edge's shift.", "The charges' crossing (+1/−1) lies 4.71 eV above the valence-band top.", "At a charge of +1, it has 8 O at 2.49 to 2.87 Å, where Sr had 8 O at 2.54 to 2.98 Å. At a charge of −1, it has 8 O at 2.45 to 2.87 Å, where Sr had 8 O at 2.54 to 2.98 Å. At a charge of 0 the defect has the localised electron. 31% of its orbital is on one Ga, with 41% in all on three O and 9% on one La nearby. The Ga's 4 bonds to O, of 1.82 to 1.86 Å, lengthen by 0.10 Å. The Ga moves 0.32 Å relative to those neighbours.", "The following capture's numbers are only for information, and aren't settled, since the energy of one of its two charges isn't. At a charge of 0 the defect can capture a hole from the valence-band top, which frees 4.58 eV. The atoms then move, by 3.5 amu^½ Å in mass-weighted distance, and give 1.72 eV to phonons, so the emission peaks at 2.86 eV. Of that relaxation, 0.42 eV is the correction for the cell's size, mostly for the ions' polarisation beyond it. The motion and its forces are only those within the cell. By the forces that set off that motion, the phonons' mean energy is 49 meV, and so the Huang–Rhys factor is 35. That makes the band 0.69 eV wide at half its height in the cold, and 0.80 eV at 300 K. The two states' parabolas cross 1.2 eV up, which is the classical barrier to capture without light. Any error in HSE06's gap passes into these energies.", "At a charge of 0 the electron is loosely trapped. In our tests such ones came out up to 1.1 eV deeper than in HSE06, so that charge's energy and levels aren't settled.", "These numbers aren't settled, and are only for information. The charges that came out stable are +1, 0 and −1. With the Fermi level at the valence-band top, the formation energy came out at 0.85 eV at a charge of 0. A localised carrier's energy is from an orbital of the distorted cell without it, and moves with its band edge from r²SCAN to HSE06. Counted from the valence-band top, the runs put the level (+1/0) at 4.58 eV and the level (0/−1) at 4.84 eV.", "O₂ is taken as no richer than at 1000 K and 1 bar, and all else is at 0 K. With the Fermi level less than 3.74 eV above the valence-band top its energy is below zero, so it would form until it had pushed the Fermi level back.", "Only the nearest neighbours are listed, so longer bonds may be left out. HSE06 often makes so wide a gap too narrow, by a few tenths of an eV or, in the widest, by over 2 eV, so levels may lie further from one edge or both than is given, and one just inside the true gap may be missed. The edges' error also passes into the formation energies of charged states, and of those with a shallow or localised carrier."], "on_the_method": {"known_error": "This sort of defect wasn't checked systematically, but donors' levels deeper than 0.1 eV were 0.4 eV from measured ones on average, and anion vacancies' 0.6 eV; formation energies were 0.5 eV off for Schottky and Frenkel pairs, nearly all in halides, and a like calculation of neutral oxygen vacancies was 0.8 eV off."}}, "run_times": {"this_property": ["Our DFT code, r²SCAN single point (24 atoms, 24 k-points): 16 s on 4 vCPUs (AMD EPYC).", "Our DFT code, HSE06 single point with band energies (24 atoms, 16 k-points, bands at 1 k-point): 93 s on 16 vCPUs (AMD EPYC).", "Our DFT code, r²SCAN single point with band energies (24 atoms, 54 k-points, bands at 4 k-points): 26 s on 4 vCPUs (AMD EPYC).", "Our DFT code, r²SCAN DFPT Γ-point phonons, permittivity and Born charges with their ground state (24 atoms, 24 k-points, further k-points of its own for the field's response): 74 s on 16 vCPUs (AMD EPYC).", "pydefect, finite-size charge corrections, 16 runs: 2 to 3 s each on 4 vCPUs (Intel Xeon), summing to 33 s.", "Its runs, timed or not, include those on the perfect crystal, and any on an element, but not those behind its hull of competing phases."]}}